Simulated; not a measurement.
{"material": "amorphous SiO₂/largely crystalline HfO₂ with an oxide layer of 75% W and 25% Yb", "family": "dipole layers between amorphous silica and largely crystalline hafnia", "design": {"dopant": "W", "codopant": "Yb", "share": 25}, "added_cations_1e14_per_cm2": {"W": 5.44, "Yb": 1.81}, "method": "Learned potentials made this structure. NEP89 quenched the two films, and PET-MAD relaxed them, and then, with every mass set to 25 u, melted the middle of the stack at 5000 K, held it at 3200 K for 4.5 ps, cooled it to 1400 K in 9 ps and then to 100 K, and relaxed it. r²SCAN in VASP at 420 eV (PAW, Γ point, dipole correction) then relaxed it for up to 12 steps, towards 0.12 eV/Å. Atoms tagged 0 stayed where the potentials put them, and those tagged 2 moved as one body. A threshold shift is the vacuum step of a blank, which is the same stack with a layer of HfO₂, less this stack's. The learned potential is poor for open 4f shells, so it melted Lu in place of Yb, and only the DFT relaxation tells the two apart. There Yb is trivalent, with its 4f electrons held in the core, so their levels are left out of the gap. Our DFT code has no PAW file of Eu, Gd or Yb with 4f in the core, so VASP calculated these cells. The undoped ones are our DFT code's.", "check_against_measurements": "This method missed its check: for six elements, differences between mean shifts were 0.32 V off, where 0.25 was allowed and predicting no change gives 0.44. That supports a large change's direction, and not its size. The other quantities are unchecked. No measured shift was compared for W. No measured shift was compared for Yb.", "limits": "There is no silicon channel, gate metal or fixed charge, and the layer was put at the interface by hand. The potentials have no explicit long-range electrostatics. PET-MAD's energies favour large dipoles more than r²SCAN's do, so it probably exaggerates differences between layers. The slab's free faces can set its gap. The melt's height is fixed by an assumed volume for each oxide, which the added thickness mostly repeats.", "note": "This is one small glass. Its step scatters from glass to glass by 0.6 to 1.2 V, depending on the layer, so only the mean of many is a prediction. A state's shares are of its weight inside VASP's PAW spheres, and another division would give other shares.", "zero_of_the_shifts": "The blank only adds HfO₂ to HfO₂, which should shift nothing, yet its vacuum step lies 0.26 ± 0.05 V from that of the stack with no layer, for an unknown cause. So the zero of these shifts is unsure by about that much, and those from the blank were mostly more negative than the measured ones. This layer's mean shift is negative from the blank and positive from the stack with no layer, so the calculation doesn't show which way it moves a threshold.", "threshold_shift_of_all_cells_V": {"mean": -0.183, "standard_error": 0.09, "cells": 126, "mean_from_the_stack_with_no_layer": 0.083}, "r2SCAN": {"vacuum_step_hafnia_less_silica_eV": -1.965, "slab_gap_eV": 2.864, "highest_filled_state_shares": {"O": 0.89, "Si": 0.01, "Hf": 0.0, "W": 0.02, "Yb": 0.07}, "lowest_empty_state_shares": {"O": 0.22, "Si": 0.0, "Hf": 0.04, "W": 0.72, "Yb": 0.02}, "threshold_shift_V": 0.999, "largest_force_left_eV_per_angstrom": 0.201, "dopants": {"W": {"effective_coordination_number": 4.11, "oxygen_bond_angstrom": 1.813, "share_of_its_oxygens_on_Si": 0.12, "share_of_its_oxygens_on_Hf": 0.36}, "Yb": {"effective_coordination_number": 5.82, "oxygen_bond_angstrom": 2.229, "share_of_its_oxygens_on_Si": 0.08, "share_of_its_oxygens_on_Hf": 0.42}}, "Si_O_Si_bridges": 46, "oxygens_on_one_Si": 4, "O_O_bonds": 0}, "HSE06_on_that_structure": {"slab_gap_eV": 4.019}, "structure_from_the_learned_potentials": {"cell_angstrom": [10.5, 10.5, 30.0], "elements": "O Si Si Si O O O Si O O O O O O O Si O O Si Si O O Si O O Si O O Si O Si O Si O Si O O O Si O O O O O Si Si O O O Si O O O O Si O O Si O O O O O Si O Si O Si Si Si O O O O Hf O O O Hf Hf O Hf O Hf Hf O O Hf O O O O Hf O O O O Hf Hf O O O Hf O O Hf O O O O Hf O Hf Hf O O Hf Hf Hf O O O O O O O O O Hf O O Hf Hf Hf Hf O O O O Hf O O O O W W O O Yb O O W O O O W O O W O O O O O O O O O O O W Yb O", "tags": "00010101100101010011101101110001011110000001000010010101011110101100010112121211111222221212111212222222112122211212121121221211112122121122211111111111111111111111111111111", "positions_angstrom": [[7.743, 0.365, 5.398], [9.655, 6.299, 8.017], [7.18, 1.645, 6.273], [8.333, 6.724, 10.831], [1.966, 5.513, 5.6], [2.728, 3.883, 9.553], [10.245, 7.582, 7.232], [2.276, 9.289, 10.17], [1.682, 0.207, 10.709], [6.762, 8.245, 5.204], [7.498, 1.3, 7.851], [9.754, 10.424, 9.817], [8.402, 5.485, 7.366], [5.087, 9.505, 12.98], [0.429, 5.288, 7.939], [9.418, 0.66, 13.38], [3.124, 0.401, 6.625], [3.268, 7.054, 7.363], [1.722, 7.098, 12.048], [2.984, 4.345, 11.08], [6.949, 5.955, 10.433], [9.973, 4.476, 5.647], [5.385, 5.995, 10.836], [5.302, 7.181, 11.92], [5.882, 6.712, 7.191], [9.857, 5.67, 13.286], [8.422, 8.321, 11.12], [7.157, 10.16, 9.96], [1.796, 0.036, 7.495], [5.55, 1.588, 6.074], [4.544, 6.226, 7.949], [1.341, 8.107, 10.811], [3.195, 3.532, 8.041], [9.324, 6.542, 9.568], [0.651, 2.928, 12.187], [0.165, 1.74, 13.213], [0.849, 9.311, 19.335], [1.057, 1.199, 8.389], [6.973, 10.341, 8.4], [4.412, 6.795, 5.065], [4.245, 4.676, 7.567], [9.366, 8.758, 5.213], [4.045, 2.17, 8.15], [4.593, 4.642, 11.308], [7.913, 9.271, 5.793], [8.308, 4.665, 5.969], [7.144, 5.593, 5.166], [2.264, 9.379, 8.54], [2.245, 3.244, 12.044], [2.872, 6.86, 5.785], [5.365, 10.351, 8.042], [4.597, 6.491, 9.514], [7.734, 9.245, 7.442], [3.795, 9.083, 10.706], [6.051, 6.814, 5.58], [0.156, 2.362, 10.713], [7.751, 3.126, 5.943], [8.539, 9.882, 10.756], [10.161, 9.981, 14.114], [2.534, 3.728, 17.654], [4.783, 3.056, 16.087], [1.903, 3.441, 7.029], [0.531, 6.781, 13.092], [0.908, 4.65, 6.506], [2.209, 5.734, 11.35], [4.282, 8.407, 12.1], [0.64, 10.018, 6.524], [0.274, 8.526, 6.032], [4.538, 0.976, 7.192], [0.503, 0.988, 9.908], [1.712, 7.989, 5.395], [8.594, 0.321, 12.05], [9.359, 0.63, 16.632], [2.252, 5.784, 23.114], [10.033, 2.256, 20.853], [10.225, 2.288, 22.908], [7.682, 7.127, 17.311], [2.253, 9.284, 23.117], [4.912, 2.262, 20.838], [4.737, 5.816, 20.792], [2.797, 0.402, 13.299], [9.906, 5.775, 20.829], [0.754, 5.826, 19.361], [3.719, 9.283, 24.514], [6.383, 0.54, 23.413], [7.498, 2.291, 23.115], [4.97, 5.789, 22.93], [6.383, 7.538, 23.413], [8.008, 8.937, 15.43], [5.014, 0.537, 24.887], [3.566, 7.614, 21.065], [7.829, 4.04, 24.931], [9.954, 9.276, 20.803], [6.09, 4.093, 21.248], [3.716, 1.318, 18.23], [7.496, 9.289, 23.118], [3.601, 3.763, 20.676], [3.718, 2.282, 24.515], [8.975, 2.288, 24.495], [10.268, 7.538, 24.862], [7.827, 0.541, 24.93], [10.224, 5.787, 22.907], [3.718, 5.783, 24.512], [4.97, 9.288, 22.931], [0.827, 7.545, 21.255], [2.145, 0.407, 19.401], [2.57, 7.532, 24.931], [8.919, 1.985, 18.914], [2.571, 4.033, 24.93], [5.014, 7.534, 24.888], [1.139, 0.533, 23.395], [6.051, 5.789, 19.275], [2.079, 7.552, 19.567], [1.139, 4.033, 23.393], [8.808, 7.552, 21.049], [2.57, 0.533, 24.935], [7.307, 4.176, 19.38], [8.975, 5.787, 24.495], [2.043, 4.281, 19.488], [9.223, 5.687, 14.818], [10.269, 4.035, 24.863], [8.553, 5.818, 19.332], [10.266, 0.538, 24.863], [5.014, 4.037, 24.889], [6.105, 7.54, 21.19], [4.971, 2.29, 22.932], [6.145, 0.468, 21.247], [8.844, 0.577, 21.025], [4.696, 9.274, 20.807], [3.621, 0.631, 20.829], [2.253, 2.282, 23.117], [7.434, 7.52, 19.484], [1.138, 7.534, 23.393], [8.974, 9.287, 24.495], [7.397, 0.449, 19.542], [7.498, 5.788, 23.116], [0.839, 4.018, 21.257], [8.797, 3.878, 20.805], [7.829, 7.538, 24.929], [6.383, 4.039, 23.413], [10.224, 9.288, 22.908], [5.994, 9.293, 19.234], [0.915, 0.566, 21.211], [1.913, 7.307, 17.543], [2.842, 7.494, 16.02], [4.456, 0.492, 13.927], [5.923, 0.069, 15.234], [8.234, 1.245, 14.38], [4.86, 10.033, 17.364], [7.636, 4.35, 17.262], [10.292, 3.265, 16.679], [7.688, 0.066, 15.739], [1.962, 8.788, 15.183], [6.4, 5.827, 15.237], [2.954, 7.823, 12.826], [10.286, 1.843, 17.597], [0.917, 2.312, 19.27], [5.084, 1.915, 13.267], [7.82, 5.771, 16.147], [3.292, 5.87, 19.374], [2.888, 6.013, 15.152], [3.378, 9.251, 19.072], [10.405, 4.224, 12.794], [6.97, 0.34, 17.469], [8.555, 9.266, 19.252], [4.477, 8.159, 16.455], [1.339, 0.832, 17.311], [6.316, 2.306, 19.377], [8.698, 6.025, 12.23], [2.136, 2.459, 15.234], [3.283, 2.428, 16.598], [1.411, 0.325, 14.914], [3.634, 0.517, 15.758]]}, "structure_after_r2SCAN": {"cell_angstrom": [10.5, 10.5, 30.0], "elements": "O Si Si Si O O O Si O O O O O O O Si O O Si Si O O Si O O Si O O Si O Si O Si O Si O O O Si O O O O O Si Si O O O Si O O O O Si O O Si O O O O O Si O Si O Si Si Si O O O O Hf O O O Hf Hf O Hf O Hf Hf O O Hf O O O O Hf O O O O Hf Hf O O O Hf O O Hf O O O O Hf O Hf Hf O O Hf Hf Hf O O O O O O O O O Hf O O Hf Hf Hf Hf O O O O Hf O O O O W W O O Yb O O W O O O W O O W O O O O O O O O O O O W Yb O", "tags": "00010101100101010011101101110001011110000001000010010101011110101100010112121211111222221212111212222222112122211212121121221211112122121122211111111111111111111111111111111", "positions_angstrom": [[7.743, 0.365, 5.398], [9.655, 6.299, 8.017], [7.18, 1.645, 6.273], [8.383, 6.699, 10.847], [1.966, 5.513, 5.6], [2.718, 3.899, 9.543], [10.245, 7.582, 7.232], [2.334, 9.288, 10.176], [1.733, 0.206, 10.721], [6.762, 8.245, 5.204], [7.498, 1.3, 7.851], [9.812, 10.384, 9.778], [8.402, 5.485, 7.366], [5.304, 9.352, 13.004], [0.429, 5.288, 7.939], [9.761, 0.538, 13.35], [3.124, 0.401, 6.625], [3.268, 7.054, 7.363], [1.82, 7.106, 12.072], [3.058, 4.338, 11.058], [7.011, 5.912, 10.467], [9.973, 4.476, 5.647], [5.44, 5.931, 10.814], [5.29, 7.084, 11.921], [5.882, 6.712, 7.191], [9.965, 5.646, 13.285], [8.421, 8.298, 11.1], [7.218, 10.196, 9.967], [1.796, 0.036, 7.495], [5.55, 1.588, 6.074], [4.544, 6.226, 7.949], [1.418, 8.096, 10.828], [3.195, 3.532, 8.041], [9.36, 6.524, 9.576], [0.751, 2.918, 12.163], [0.392, 1.731, 13.218], [1.411, 9.2, 19.498], [1.057, 1.199, 8.389], [6.973, 10.341, 8.4], [4.412, 6.795, 5.065], [4.245, 4.676, 7.567], [9.366, 8.758, 5.213], [4.045, 2.17, 8.15], [4.681, 4.546, 11.236], [7.913, 9.271, 5.793], [8.308, 4.665, 5.969], [7.144, 5.593, 5.166], [2.264, 9.379, 8.54], [2.338, 3.238, 12.022], [2.872, 6.86, 5.785], [5.365, 10.351, 8.042], [4.651, 6.476, 9.512], [7.734, 9.245, 7.442], [3.859, 9.097, 10.733], [6.051, 6.814, 5.58], [0.197, 2.339, 10.72], [7.751, 3.126, 5.943], [8.608, 9.852, 10.735], [10.642, 9.905, 14.003], [3.162, 3.604, 17.862], [5.28, 2.928, 16.161], [1.903, 3.441, 7.029], [0.644, 6.748, 13.116], [0.908, 4.65, 6.506], [2.362, 5.756, 11.383], [4.36, 8.375, 12.106], [0.64, 10.018, 6.524], [0.274, 8.526, 6.032], [4.538, 0.976, 7.192], [0.54, 0.968, 9.909], [1.712, 7.989, 5.395], [8.841, 0.201, 12.08], [9.898, 0.844, 16.541], [2.823, 5.67, 23.247], [10.61, 2.132, 21.005], [10.796, 2.174, 23.04], [8.137, 7.034, 17.488], [2.824, 9.17, 23.25], [5.487, 2.144, 20.99], [5.295, 5.707, 20.941], [3.235, 0.5, 13.457], [10.465, 5.652, 20.97], [1.315, 5.701, 19.537], [4.289, 9.169, 24.647], [6.954, 0.426, 23.546], [8.069, 2.177, 23.248], [5.541, 5.675, 23.063], [6.954, 7.424, 23.546], [8.746, 8.885, 15.689], [5.584, 0.423, 25.02], [4.145, 7.513, 21.206], [8.4, 3.926, 25.064], [10.515, 9.161, 20.948], [6.667, 3.985, 21.406], [4.269, 1.161, 18.354], [8.066, 9.176, 23.251], [4.193, 3.641, 20.8], [4.289, 2.168, 24.648], [9.546, 2.174, 24.628], [10.838, 7.424, 24.995], [8.398, 0.427, 25.063], [10.795, 5.673, 23.04], [4.288, 5.669, 24.645], [5.541, 9.174, 23.064], [1.401, 7.437, 21.409], [2.694, 0.291, 19.538], [3.141, 7.418, 25.064], [9.503, 1.83, 19.057], [3.141, 3.919, 25.063], [5.585, 7.42, 25.021], [1.71, 0.419, 23.528], [6.598, 5.679, 19.448], [2.64, 7.436, 19.723], [1.709, 3.919, 23.526], [9.391, 7.439, 21.181], [3.141, 0.419, 25.068], [7.857, 4.077, 19.554], [9.546, 5.673, 24.628], [2.608, 4.164, 19.655], [9.399, 5.612, 14.844], [10.84, 3.921, 24.996], [9.093, 5.707, 19.496], [10.837, 0.424, 24.996], [5.585, 3.923, 25.022], [6.677, 7.44, 21.339], [5.542, 2.176, 23.065], [6.716, 0.352, 21.399], [9.413, 0.464, 21.169], [5.256, 9.17, 20.946], [4.199, 0.53, 20.943], [2.824, 2.168, 23.25], [7.994, 7.41, 19.641], [1.709, 7.42, 23.526], [9.545, 9.174, 24.628], [7.963, 0.331, 19.692], [8.068, 5.674, 23.249], [1.412, 3.901, 21.42], [9.384, 3.751, 20.923], [8.399, 7.424, 25.062], [6.954, 3.925, 23.546], [10.794, 9.174, 23.04], [6.55, 9.202, 19.376], [1.489, 0.451, 21.362], [2.402, 7.166, 17.718], [3.268, 7.437, 16.159], [4.911, 0.344, 14.065], [6.407, -0.263, 15.357], [8.578, 1.062, 14.39], [5.388, 9.901, 17.508], [8.11, 4.227, 17.454], [10.901, 3.445, 17.071], [8.173, -0.021, 15.861], [2.384, 8.791, 15.389], [6.628, 5.695, 15.587], [3.013, 7.883, 12.864], [10.84, 1.861, 17.724], [1.495, 2.209, 19.456], [5.707, 1.706, 13.427], [8.16, 5.658, 16.321], [3.836, 5.76, 19.559], [3.295, 6.007, 15.196], [3.929, 9.133, 19.227], [10.489, 4.204, 12.77], [7.528, 0.274, 17.613], [9.106, 9.156, 19.415], [4.924, 8.059, 16.591], [1.855, 0.757, 17.492], [6.909, 2.19, 19.559], [8.794, 6.04, 12.257], [2.54, 2.356, 15.446], [3.793, 2.291, 16.735], [1.779, 0.269, 14.993], [4.134, 0.405, 15.903]]}, "run_times": ["melt and quench of 2 cells with the learned potential PET-MAD, 64 runs (173 atoms): 2,274 to 6,916 s each on 4 vCPUs (AMD EPYC, Intel Xeon).", "r²SCAN relaxation in VASP, 128 runs (173 atoms): 1,358 to 14,206 s each on 16 vCPUs (AMD EPYC, Intel Xeon).", "HSE06 single point in VASP, 4 runs (173 atoms): 2,264 to 3,886 s each on 16 vCPUs (AMD EPYC, Intel Xeon)."]}